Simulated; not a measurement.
{"formula": "Zr6CoSi2", "space_group": "P-62m", "property": "optical response and colour of a metal", "method": {"name": "r²SCAN", "program": "dft", "known_error": "In our tests on 21 metals, its reflectance near 633 nm missed the measured one by 4 percentage points in the median, but by 19 to 28 in copper, TiN and AuAl₂, and in an earlier test by 38 in VN."}, "notes": ["The spectrum is that of independent particles, without local fields or spin–orbit coupling. The free electrons' damping isn't calculated, but taken as 0.1 eV. The transitions between bands are smeared by 0.1 eV, and their lifetimes, which would smooth peaks and dips, are left out.", "A reflectance is a flat surface's at normal incidence, and the colour is that of its mirror reflection in daylight. They and ε are means over polarisations. The film is free-standing and has that mean ε, and the sunlight is AM1.5G. The sphere is far smaller than the wavelength, and a value for a range is a mean over photon energy. The dip is the lowest clear local minimum from 390 to 750 nm, and its place is only rough.", "The lowest plasmon is taken as the first energy at which ε₁ rises through zero with an ε₂ under 2, or under 5 if that zero is sharp. The strongest peak of energy loss can lie far higher. Over 8 eV ε₁ often grazes zero, so the plasmon can be many eV wide, and another zero could have counted. Its energy hasn't been tested against measurement.", "The remaining notes are on the crystal's structure and ground state.", "r²SCAN puts the magnetic metals Cr, Fe and Co too low in energy beside many of their compounds, so one that has been made can seem unstable, most of all where that element is among its competing phases."], "structure": {"cell": {"a": 7.535, "c": 3.512}, "sites": [["Zr", "3f", 0.413, 0, 0], ["Zr", "3g", 0.7501, 0, 0.5], ["Co", "1a", 0, 0, 0], ["Si", "2d", "1/3", "2/3", 0.5]], "relaxed_in": "r²SCAN", "starting_structure": "a calculated one from the Alexandria database"}, "values": {"unscreened_plasma_energy_of_free_electrons_eV": 3.41, "least_unscreened_plasma_energy_over_polarisations_eV": 2.63, "polarisation_of_plasmon_and_onset": "along c", "lowest_plasmon_eV": 17.16, "interband_onset_eV": null, "reflectance_percent": {"450 nm": 51, "550 nm": 54, "633 nm": 53, "650 nm": 55}, "permittivity_at_633_nm": {"ε1": -0.76, "ε2": 18}, "dip_in_reflectance": {"wavelength_nm": 410, "reflectance_percent": 45}, "interband_ε2": {"0.5 eV": 71, "0.75 eV": 44, "1 eV": 33, "1.25 eV": 32, "1.5 eV": 28, "2 eV": 18, "3 eV": 13, "5 eV": 11}, "plasmonic_quality_−ε1/ε2_at_633_nm": 0.04, "colour_CIELAB": {"L*": 78, "a*": -2, "b*": 3, "C*": 4}, "sunlight_absorbed_by_an_opaque_piece_percent": 42, "daylight_through_a_10_nm_film_percent": 23, "width_of_hyperbolic_range_eV": 0.0, "absorption_of_a_small_sphere_in_water_um2_per_um3": {"400 to 700 nm": 15, "700 to 1350 nm": 4.9}, "mean_interband_ε2_from_800_to_2500_nm": 40}, "ground_state": {"method": "r²SCAN", "program": "dft", "energy_above_hull_meV_per_atom": 75, "magnetic_order": "none"}, "notes_on_the_results": {"notes": ["The free electrons' plasma energy is 3.41 eV (2.6 across c and 4.6 along c). The plasmon is given for light polarised along c, where the crystal conducts best. That polarisation's ε₁ first rises through zero at 2.87 eV, but with an ε₂ of 11 that is too damped to count as a plasmon. The lowest zero that is sharp, or has little loss, is the plasmon at 17.16 eV.", "For light polarised along c, the ε₂ of the transitions between bands is already over 1 at 0.3 eV, the lowest energy that is looked at, so no onset is given. A clear window, in which it stays under 1 just above the plasmon, is looked for only where the plasmon lies under 5 eV.", "At 633 nm, by axis, ε is 2.4 + 18i across c and −7.0 + 20i along c. Depending on the polarisation, it reflects 50% across c and 61% along c, a contrast of 12 points by the unrounded values.", "The absorption of a small sphere of it in water has no strong, clear peak between 0.5 and 5 eV, but rises to 50 μm² per μm³ by 5 eV. The sphere's plasmon needs ε₁ near −3.5 and a small ε₂.", "From 1.67 eV to 2.56 eV, ε₁ is negative for one polarisation and positive for another, and that is the widest of several such stretches. But to count as hyperbolic it has to be larger in size than ε₂ in both, and no such range is 0.05 eV wide. Within that stretch it comes nearest at 2.06 eV, where ε is 4.7 + 18i across c and −4.9 + 19i along c."]}, "run_times": {"this_property": ["r²SCAN single point with independent-particle optics (9 atoms, 432 k-points, 137 bands, k·p interpolation between the k-points): 1.7 min on 4 vCPUs (AMD EPYC)."]}}